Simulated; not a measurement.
{"formula": "KCaTiBr6", "space_group": "C2/c", "property": "relaxed structure and formation energy", "method": {"name": "r²SCAN+U+rVV10 (U = 1.4 eV on Ti)", "program": "dft", "known_error": "On oxides and halides with a U in our tests, it missed measured formation enthalpies by 0.03 eV per atom and volumes by 2% on average. Its competing phases and elements may have used any of our builds. Put on one zero, their energies agreed within 0.13 meV per atom in nine of ten, but about one magnetic run in fifty ended in another state."}, "notes": ["A learned potential took the relaxation's first steps, and DFT finished it. No distortion of lower symmetry was looked for, except any that an order of spins or orbitals brings, so the crystal may be unstable against one.", "The hull is built from a list of measured and predicted phases of these elements, in the same method. Most of those were relaxed by a learned potential and then loosely by DFT, which in a few left the potential's cell as it was.", "The energies of the metals with a U, and of O₂, F₂ and Cl₂, each have a shift that is fitted to measured formation enthalpies.", "A label such as Br1 counts that element's sites, in the structure's order.", "The crystal's structure is within 0.1 Å of space group P-31c.", "The formation energy is relative to bcc K, fcc Ca, Ti's fitted energy and solid Br₂.", "Our list of phases has no other structure of this formula, so none was compared.", "In our tests on five chlorides and bromides, the gap in r²SCAN with a U was up to 1.5 eV too narrow.", "r²SCAN+U+rVV10 can choose the wrong magnetic order, or give one to a crystal that really has none.", "A U can give moments to a compound with one d electron that really has none, as it does the metal SrVO₃, and VO₂, whose ions really pair.", "With a U, an order of the d orbitals can distort a crystal far more than it really does."], "caution": "Some of these results are doubtful; see the notes after them.", "values": {"formation_energy_eV_per_atom": -1.833, "energy_above_hull_meV_per_atom": 28, "band_gap_eV": 1.73, "gap_is_direct": true, "least_direct_gap_eV": 1.73, "density_g_per_cm3": 3.37, "volume_Å3_per_atom": 33.16, "magnetic_order": "ferromagnetic", "kind_of_order_is_decided_in_this_method": false, "net_moment_μB_per_formula_unit": 1.0, "dimensions_of_bonding": 3, "is_polar": false, "nearest_neighbours_Å": {"Ti–Br": 2.59, "Ca–Br": 2.86, "K–Br": 3.21}, "neighbours": {"K": "6 Br (4 at 3.21 and 2 at 3.22 Å) [KBr₆ octahedron]", "Ca": "6 Br (2 at 2.86, 2 at 2.87 and 2 at 2.88 Å) [CaBr₆ octahedron, angles 78 to 95°]", "Ti": "6 Br (2 at 2.59, 2 at 2.61 and 2 at 2.62 Å) [TiBr₆ octahedron, angles 87 to 96°]", "Br1": "1 Ti at 2.61 Å, 1 Ca at 2.87 Å and 1 K at 3.21 Å", "Br2": "1 Ti at 2.59 Å, 1 Ca at 2.88 Å and 1 K at 3.22 Å", "Br3": "1 Ti at 2.62 Å, 1 Ca at 2.86 Å and 1 K at 3.21 Å"}, "lowest_mixture_of_other_formulas": [{"formula": "KCaBr3", "space_group": "Cmcm", "share_of_atoms": 0.556, "formation_energy_eV_per_atom": -2.205, "structure_is_from": "the Materials Project"}, {"formula": "TiBr3", "space_group": "P-1", "share_of_atoms": 0.444, "formation_energy_eV_per_atom": -1.432, "structure_is_from": "the Materials Project"}], "energy_above_that_mixture_meV_per_atom": 28}, "structure": {"cell": {"a": 7.158, "b": 12.295, "c": 13.565, "beta": 90.37}, "sites": [["K", "4a", 0, 0, 0], ["Ca", "4e", 0, 0.3327, 0.25], ["Ti", "4e", 0, 0.668, 0.25], ["Br", "8f", 0.1326, 0.4856, 0.8636], ["Br", "8f", 0.1635, 0.1918, 0.8638], ["Br", "8f", 0.2046, 0.1757, 0.3631]], "relaxed_in": "r²SCAN+U+rVV10 (U = 1.4 eV on Ti)", "before_relaxation": {"source": "a calculated one from the Alexandria database", "space_group": "P-31c", "cell": {"a": 7.203, "c": 14.354}, "sites": [["K", "2b", 0, 0, 0], ["Ca", "2c", "1/3", "2/3", 0.25], ["Ti", "2d", "2/3", "1/3", 0.25], ["Br", "12i", 0.0312, 0.382, 0.6432]]}}, "notes_on_the_results": {"notes": ["The crystal's relaxation began in space group P-31c with 18 atoms in the primitive cell, and didn't keep that symmetry.", "Through its 6 Br, Ca shares edges with 3 Ti. Through its 6 Br, Ti shares edges with 3 Ca. That count leaves out K.", "The magnetic order is undecided, since the lowest states are too close to rank with confidence. The spins lie 7.1 Å or more apart and hardly couple, so they would be paramagnetic at all but the lowest temperatures.", "Occupations of the d shells' natural orbitals, out of 1 for each spin, with U = 1.4 eV on Ti: Ti, majority 0.99, 0.29, 0.25, 0.10 × 2 and minority 0.24, 0.23, 0.08 × 2, 0.06.", "The electrons with a U may settle in several states, and this is the lowest that a search found in this cell. The orbitals with a U have less symmetry than the starting structure, and the atoms were free to follow.", "The band gap is direct, at the zone-boundary point k = (0, 1, 0). Both edges of the gap belong to the majority spin. Here k is in the reciprocal axes of the conventional cell."]}, "run_times": {"relaxation_and_ground_state": ["The learned potential PET-MAD, first guess at the structure, which DFT may not use (18 atoms): 9 s on 4 vCPUs (AMD EPYC).", "r²SCAN+U+rVV10 single point (18 atoms, 32 k-points, spin-polarised): 26 s on 16 vCPUs (Intel Xeon).", "r²SCAN+U+rVV10 search for the lowest filling of the orbitals, 3 runs (18 atoms, 4 k-points, spin-polarised, light settings): 42 s to 11 min each on 4 vCPUs (Intel Xeon), summing to 22 min.", "r²SCAN+U+rVV10 single point, 18 runs (spin-polarised): from 6 s (18 atoms, 16 k-points, light settings) to 58 s (18 atoms, 32 k-points) on 16 vCPUs, summing to 6.0 min.", "r²SCAN+U+rVV10 single point, 3 runs (18 atoms, light settings): from 18 s (16 k-points) to 22 s (8 k-points, spin-polarised) on 4 vCPUs (Intel Xeon), summing to 62 s.", "r²SCAN+U+rVV10 relaxation, 5 runs (18 atoms, spin-polarised): from 23 s (16 k-points, 5 steps) to 89 s (16 k-points, 8 steps) on 16 vCPUs (Intel Xeon), summing to 4.0 min.", "r²SCAN+U+rVV10 single point with band energies, 2 runs (18 atoms, 75 k-points, spin-polarised): 25 s (bands at 57 k-points) and 28 s (bands at 10 k-points) on 16 vCPUs.", "Together these used 4.6 vCPU-hours."]}}